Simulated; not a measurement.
{"formula": "AgBiO2", "space_group": "P2_1/m", "property": "large polarons", "method": {"name": "r²SCAN+rVV10, by Fröhlich's model and Feynman's solution of it, from the band masses, the Born charges and the vibrations at Γ, with the response to a field in r²SCAN", "program": "dft", "known_error": "In our tests on six simple semiconductors and halides, the electrons' coupling lay within 20% of the value that follows from measurements in five (listed by Devreese, arXiv:cond-mat/0004497) and was half of it in CuCl (whose measured phonon we took from memory), and holes, edges of d or f bands and compounds of Pb, Bi or Po weren't tested."}, "notes": ["Spin–orbit coupling is left out. Where an edge is made of the levels of Bi, other than s levels, it can change that carrier's mass severalfold, and the other values change with the mass.", "Masses are in electron masses, at the polar phonons' energy from each band edge, and α is the Fröhlich coupling. The model leaves out short-range forces, which can trap a carrier whatever its α.", "Here k is in the reciprocal vectors of the cell that is given.", "The remaining notes are on the crystal's structure and ground state.", "r²SCAN+rVV10 puts Cu's and Ag's filled d levels too high, so such a compound's gap is typically 0.8 to 1.5 eV too narrow, and can close."], "caution": "Some of these results are doubtful; see the notes after them.", "structure": {"cell": {"a": 6.559, "b": 3.518, "c": 6.711, "beta": 116.16}, "sites": [["Ag", "2e", 0.0282, 0.25, 0.1793], ["Bi", "2e", 0.4337, 0.25, 0.7368], ["O", "2e", 0.3775, 0.25, 0.3051], ["O", "2e", 0.6827, 0.25, 0.0783]], "relaxed_in": "r²SCAN+rVV10", "starting_structure": "a calculated one from the Materials Project"}, "values": {"electron_frohlich_coupling": 1.51, "electron_polaron_binding_meV": 62, "electron_polaron_mass_m_e": 0.61, "hole_frohlich_coupling": 2.64, "hole_polaron_binding_meV": 111, "hole_polaron_mass_m_e": 2.4, "mean_longitudinal_polar_phonon_meV": 40}, "ground_state": {"method": "r²SCAN+rVV10", "program": "dft", "energy_above_hull_meV_per_atom": 26, "magnetic_order": "none"}, "notes_on_the_results": {"notes": ["ε∞ is 5.92 and ε₀ is 21.5, and 1/ε∞ − 1/ε₀, as a mean over directions, is 0.116. The longitudinal polar modes that screen most lie between 27 and 75 meV.", "Electrons, at the zone-boundary point k = (0.5, 0, 0): the conductivity mass is 0.46, and α uses ⟨√m⟩² = 0.47. Summed over the polar modes, α is 1.51, and with a mean phonon of 40 meV the length √(ħ/2mω) is 14.3 Å. The polaron is bound by 61.9 meV, and its mass is 0.61.", "Holes, at a point near k = (0.5, 0.35, −0.5): the conductivity mass is 1.3, and α uses ⟨√m⟩² = 1.4. Summed over the polar modes, α is 2.64, and with a mean phonon of 40 meV the length √(ħ/2mω) is 8.2 Å. The polaron is bound by 111 meV, and its mass is 2.4. With the band's anisotropy, the coupling is taken to add to the polaron's mass as α = 3.00 would in a round band. By direction and band, the masses run from about 0.81 to 4.1 or more, so one mass stands for them only roughly.", "With so narrow a calculated gap, ε∞ and a light band's mass can be far off, and the polarons' values with them.", "The remaining notes are on the crystal's structure and ground state.", "Learned potentials relaxed some other structures of this formula and put them higher, and DFT didn't calculate them, so one may still be lower."]}, "run_times": {"this_property": ["r²SCAN+rVV10 finite-difference Γ-point phonons with their ground state (8 atoms, 112 k-points): 47 s on 16 vCPUs (AMD EPYC).", "r²SCAN DFPT permittivity and Born charges with their ground state (8 atoms, 112 k-points, further k-points of its own for the field's response): 18 s on 16 vCPUs (AMD EPYC).", "r²SCAN+rVV10 single point with band energies, 2 runs (8 atoms, 64 k-points): 7 s (bands at 1 k-point) and 17 s (bands at 105 k-points) on 4 vCPUs (AMD EPYC).", "r²SCAN+rVV10 single point with band energies (8 atoms, 64 k-points, bands at 197 k-points): 8 s on 16 vCPUs (AMD EPYC).", "Together these used 21 vCPU-minutes."]}}